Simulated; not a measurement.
{"formula": "Sn2VBr6", "space_group": "P2_1/c", "property": "electric field gradients and quadrupole couplings", "method": {"name": "r²SCAN+U+rVV10 (U = 1 eV on V)", "program": "dft", "known_error": "In our tests on 74 crystals, none a known magnet or with a U, 83 quadrupole couplings lay typically 10% from the measured ones, but small ones can be far off, and in four salts with nearly degenerate d orbitals Fe's Mössbauer splittings were mostly 1.6 to 3 times too large."}, "notes": ["The gradients are for atoms at rest. Vzz is the tensor's principal value of largest size. A coupling is the size of eQVzz/h, for the isotope's tabulated quadrupole moment Q (Stone, IAEA, INDC(NDS)-0833, 2021). A site's number counts its element's sites in the structure's order.", "Spin–orbit coupling is left out, which can move the gradients at and beside Sn. In our tests it moved some heavy elements' by next to nothing, and Bi's in Bi₂Se₃ by over half.", "The gradients are those of the magnetic state, whose order, uneven filling of the orbitals or slight distortion can give a site a gradient or an asymmetry that the structure's symmetry forbids. Where it makes a site's atoms differ, the largest is given. An NQR line leaves out the hyperfine field of that order, which would split it.", "The remaining notes are on the crystal's structure and ground state.", "In our tests on five chlorides and bromides, the gap in r²SCAN with a U was up to 1.5 eV too narrow.", "r²SCAN+U+rVV10 can choose the wrong magnetic order, or give one to a crystal that really has none."], "caution": "Some of these results are doubtful; see the notes after them.", "structure": {"cell": {"a": 6.884, "b": 7.871, "c": 11.989, "beta": 123.94}, "sites": [["Sn", "4e", 0.3313, 0.147, 0.798], ["V", "2a", 0, 0, 0], ["Br", "4e", 0.1507, 0.0247, 0.255], ["Br", "4e", 0.2293, 0.7075, 0.0583], ["Br", "4e", 0.3642, 0.1758, 0.0434]], "relaxed_in": "r²SCAN+U+rVV10 (U = 1 eV on V)", "starting_structure": "a calculated one from the Alexandria database"}, "values": {"sites": {"Sn": {"Vzz_1e21_V_per_m2": -8.74, "asymmetry": 0.66}, "V": {"Vzz_1e21_V_per_m2": 0.76, "asymmetry": 0.67, "isotope": "51V", "quadrupole_coupling_size_MHz": 0.959, "highest_NQR_line_MHz": 0.196}, "Br1": {"Vzz_1e21_V_per_m2": 16.3, "asymmetry": 0.98, "isotope": "79Br", "quadrupole_coupling_size_MHz": 122, "highest_NQR_line_MHz": 69.9}, "Br2": {"Vzz_1e21_V_per_m2": -20.1, "asymmetry": 0.81, "Vzz_axis": "along c", "isotope": "79Br", "quadrupole_coupling_size_MHz": 150, "highest_NQR_line_MHz": 83.0}, "Br3": {"Vzz_1e21_V_per_m2": 15.7, "asymmetry": 0.33, "Vzz_axis": "along c (towards a neighbouring Sn)", "isotope": "79Br", "quadrupole_coupling_size_MHz": 117, "highest_NQR_line_MHz": 59.6}}}, "ground_state": {"method": "r²SCAN+U+rVV10", "program": "dft", "energy_above_hull_meV_per_atom": 9, "magnetic_order": "ferromagnetic", "kind_of_order_is_decided_in_this_method": false}, "notes_on_the_results": {"notes": ["By Löwdin's projections, Br1's p orbital along the axis of Vzz holds 1.67 electrons, and the two across it 1.86 each on average; Br2's p orbital along the axis of Vzz holds 1.93 electrons, and the two across it 1.74 each on average; Br3's p orbital along the axis of Vzz holds 1.68 electrons, and the two across it 1.84 each on average. These counts move charge from anions to cations, so they compare only between sites with like neighbours, and to about 0.03 electron. In our tests an imbalance of under 0.2 electron followed the gradient poorly.", "Where the asymmetry is near 1, Vzz's sign and axis say little.", "The remaining notes are on the crystal's structure and ground state.", "The magnetic order is undecided, since the lowest states are too close to rank with confidence.", "The gap depends on the order: in r²SCAN+U+rVV10 and on the same k-points, another state, with opposed spins and no net moment, has a gap that is 0.05 eV wider."]}, "run_times": {"this_property": ["r²SCAN+U+rVV10 single point with electric field gradients (18 atoms, 72 k-points, spin-polarised): 45 s on 16 vCPUs (Intel Xeon).", "r²SCAN+U+rVV10 single point (18 atoms, 72 k-points, spin-polarised): 58 s on 16 vCPUs (Intel Xeon).", "Together these used 27 vCPU-minutes."]}}